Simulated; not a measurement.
{"formula": "NaGe3P3", "space_group": "Pmc2_1", "property": "the gap in a hybrid that is tuned to an exact condition in this crystal", "method": {"name": "an optimally tuned hybrid, starting from the crystal as relaxed in r²SCAN", "program": "Our DFT code; Quantum ESPRESSO 7.5 and the patched development version 8.0dev_s227 for the tuning; Wannier90 4.0.3", "run_in": "an optimally tuned hybrid with spin–orbit coupling", "in_general": "It is a PBE-based variant of Wing et al.'s hybrid (arXiv:2012.03278). Exact exchange has a share 1/ε∞ at long range. At short range it is tuned until removing an electron from a valence Wannier function costs its level's depth. Elements beyond Ni bring spin–orbit coupling. On 16 simple solids' measured cells, ours missed measured gaps by 0.13 eV on average, 0.4 at worst, allowing for omitted zero-point motion. Quantum ESPRESSO gives the energies, Wannier90 the function, pydefect the images' term and our DFT code the bands. Our own scripts find the share and the function's level and spread, and take spin–orbit coupling and off-mesh edges from a simpler hybrid.", "caveats": ["With r²SCAN's permittivity in place of a hybrid's, this version's gaps lay 0.1 eV under the published method's on average in 16 solids, and 0.3 eV under at most."]}, "notes": ["The crystal as relaxed in r²SCAN was calculated, with no atom moved, in a hybrid based on PBE whose share of exact exchange changes smoothly with the distance between electrons, from one value to another, and is half-way at 1.3 Å. That distance, set by a range parameter of 0.2 per bohr, is held fixed. Quantum ESPRESSO and Wannier90 tuned the share, and our DFT code gave the bands."], "caution": "Some of these results are doubtful; see the notes after them.", "values": {"band_gap_by_the_optimally_tuned_hybrid_in_eV": 1.92, "excess_of_the_least_direct_gap_over_the_band_gap_by_the_optimally_tuned_hybrid_in_eV": 0.29, "tuned_share_of_exact_exchange_at_short_range_in_%": 22.6, "spread_of_the_Wannier_function_that_it's_tuned_on_in_Å²": 5.11}, "structure": {"cell": {"a": 3.63, "b": 8.412, "c": 10.444}, "sites": [["Na", "2a", 0, 0.1345, 0], ["Ge", "2a", 0, 0.2053, 0.2854], ["Ge", "2a", 0, 0.502, 0.8508], ["Ge", "2b", 0.5, 0.317, 0.5853], ["P", "2a", 0, 0.2725, 0.7209], ["P", "2b", 0.5, 0.129, 0.4226], ["P", "2b", 0.5, 0.434, 0.9875]], "relaxed_in": "r²SCAN", "starting_structure": "a measured one from the Crystallography Open Database"}, "notes_on_the_results": {"notes": ["At long range the share is 11.9%, the inverse of the electronic permittivity, which by perturbation theory in r²SCAN is 8.40, the mean of the principal values 6.64, 8.53 and 10.04. One share is a rough description of screening that differs so much by direction.", "The share at short range was tuned on a Wannier function of the topmost isolated valence bands (8 per formula unit). Of the functions nearest to P, which make up 90% of the levels near the valence top, it had the highest mean level in a first trial. Its centre is 1.07 Å from P and 1.34 Å from Ge, and its spread is 5.11 Å².", "In exact theory, taking an electron out of the highest filled level costs just that level's depth. A solid's bands are too spread out to show whether a hybrid obeys this, so it is asked of the function. In a cell of 56 atoms, with 0.23 eV added for the hole's periodic images, taking the electron out cost 0.02 eV more than the depth at a share of 21%, and 0.03 eV less than the depth at a share of 25%. A straight line through those gives the tuned share, 22.6%. An error of a tenth in the images' term would move that by 2.0 points.", "Band gap in the tuned hybrid, with spin–orbit coupling: 1.92 eV, indirect, from a point near k = (0, 0, 0.44) to the zone-boundary point k = (0.5, 0, 0). The least direct gap is 2.21 eV, at a point near k = (0, 0, 0.44). Without the coupling the band gap is 1.93 eV. The change that the coupling makes was found on a coarser k-mesh. Here k is in the reciprocal axes of the conventional cell."]}, "run_times": {"this_calculation": ["Our DFT code, r²SCAN DFPT permittivity and Born charges with their ground state (14 atoms, 60 k-points, 420-point k-mesh for the density and further k-points of its own for the field's response): 94 s on 16 vCPUs (AMD EPYC).", "pydefect, image-charge correction: 2 s on 4 vCPUs (AMD EPYC).", "Our DFT code, PBE-based global hybrid single point with band energies, 2 runs (14 atoms): 1.8 min (12 k-points, bands at 5 k-points) and 2.1 min (48 k-points, bands at 2 k-points) on 16 vCPUs.", "Our DFT code, range-separated hybrid single point, 2 runs (14 atoms): 19 s (12 k-points) and 86 s (48 k-points) on 16 vCPUs.", "Our DFT code, r²SCAN+SOC single point with band energies (14 atoms, 20 k-points, with a search for the band edges over many further k-points): 38 s on 16 vCPUs (Intel Xeon).", "Our DFT code, PBE-based global hybrid+SOC single point with band energies (14 atoms, 12 k-points, bands at 3 k-points): 6.8 min on 16 vCPUs (AMD EPYC)."]}}